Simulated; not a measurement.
{"material": "amorphous Al₆₃Li₂₇B₁₀ oxide", "family": "silicate glasses and oxynitrides", "design": {"base": "Al", "second": "B", "second_percent": 10, "third": "Li", "third_percent": 27, "fourth": null, "fourth_percent": 0, "nitrogen": 0}, "nominal_atomic_percent": {"Al": 28.25, "B": 4.48, "Li": 12.11, "O": 55.16}, "method": "One cell of this glass, which learned potentials quenched from the melt and DFT then relaxed. One cell's values scatter about the glass's. Springs kept the hot anions from pairing. So fast a quench leaves more disorder than a real glass has, and the composition may really crystallise or unmix. VASP then calculated the cells in r²SCAN+rVV10 at one k-point, without spin. A cell counts as relaxed if no force is over 0.15 eV/Å. A learned potential proposes how the ions follow a strain or a field, and directions in which it slides are pinned. That can leave one cell's modulus a fifth too high. The moduli are Voigt's averages, an upper bound. Neighbours are counted within 1.32 times the cation's usual distance to its three nearest anions, and their means are over the cations. The mean bond length averages each kind of bond's median. The formation energy is from the elements' crystals and molecules, whose runs had their own cutoff and k-meshes, with no correction. The electrons' responses are plain r²SCAN's. The spectrum is of independent electrons on a finer mesh, with the empty bands raised by HSE06's shift. Tauc's line is fitted where α is 30,000 to 200,000 per cm, and no gap is given where it ends well below the cells' lowest transitions. The index is at 633 nm, from ε∞ in a finite field, with that spectrum's dispersion.", "check_against_measurements": {"summary": "Against measurements on dense films and bulk glasses of oxides and oxynitrides, this method's mean error, and its root-mean-square error in a change, were: density 1% low and 5% (45 cases); Young's modulus 18% low and 21% (29 cases); index 1% high and 3% (34 cases); dielectric constant κ 3% low and 37% (76 cases); Tauc gap 13% low and 23% (31 cases, and 1 with no value). Over amorphous materials of all sorts, they were 1% high and 2% for 50 bond lengths, and 1% high and 13% for 53 coordination numbers. No formation energy or thermal conductivity was compared.", "properties": {"density": {"bar": "met", "least_change_taken_as_resolved": "12%"}, "Young's modulus": {"bar": "missed, with an error in a change of 21% (23% among films), against a bar of 11% and 64% for predicting no change", "least_change_taken_as_resolved": "26%"}, "refractive index": {"bar": "missed, with an error in a change of 4.1% among films, against a bar of 3.5% and 19% for predicting no change", "least_change_taken_as_resolved": "7%"}, "dielectric constant κ": {"bar": "missed, with an error in a change of 37% (45% among films), against a bar of 15% and 90% for predicting no change", "least_change_taken_as_resolved": "45%"}, "Tauc gap": {"bar": "missed, with an error in a change of 23%, against a bar of 9% and 39% for predicting no change", "least_change_taken_as_resolved": "26%"}, "mean bond length": {"bar": "missed, with an error in a change of 2.7% among films, against a bar of 2% and 22% for predicting no change", "least_change_taken_as_resolved": "4%"}, "mean coordination number": {"bar": "missed, with an error in a change of 13% (15% among films), against a bar of 10% and 69% for predicting no change", "least_change_taken_as_resolved": "17%"}}}, "atoms_in_the_cell": {"Al": 27, "B": 5, "Li": 12, "O": 54}, "density_g_per_cm3": 2.777, "youngs_modulus_gpa": 108.894, "mean_coordination": 4.091, "mean_bond_length_angstrom": 1.81, "formation_energy_ev_per_atom": -2.986, "static_dielectric_constant": 8.824, "refractive_index": 1.634, "tauc_gap_ev": 5.739, "bulk_modulus_gpa": 79.776, "shear_modulus_gpa": 42.787, "electronic_dielectric_constant": 2.632, "hse06_gap_between_levels_at_gamma_ev": 5.884, "failures": [], "structure_from_the_learned_potential": {"cubic_cell_side_angstrom": 10.123, "positions_angstrom": {"Al": [[5.716, 9.313, 6.325], [7.45, 0.396, 3.823], [6.023, 9.571, 10.001], [1.004, 0.938, 6.947], [4.01, 1.25, 8.223], [9.986, 7.325, 2.104], [8.964, 4.545, 2.874], [2.26, 3.411, 8.748], [5.001, 5.866, 4.166], [3.921, 7.734, 2.483], [4.94, 3.219, 0.299], [3.679, 8.277, 8.667], [9.737, 5.493, 5.655], [7.561, 4.566, 0.326], [3.479, 3.328, 3.025], [7.907, 7.473, 4.623], [9.666, 1.64, 3.122], [6.937, 7.25, 1.758], [0.884, 4.124, 1.153], [5.411, 6.273, 9.406], [1.805, 6.855, 4.501], [0.785, 9.354, 9.527], [8.518, 9.82, 0.8], [3.018, 5.9, 6.916], [8.713, 2.985, 5.801], [3.063, 5.51, 0.881], [5.986, 6.288, 6.629]], "B": [[1.955, 1.261, 4.454], [6.328, 1.8, 6.736], [0.891, 1.382, 0.308], [4.822, 9.97, 3.678], [9.328, 5.082, 8.34]], "Li": [[8.293, 9.93, 7.672], [4.285, 3.456, 5.68], [3.041, 9.071, 5.911], [1.121, 6.602, 9.333], [1.529, 3.586, 5.714], [6.114, 3.114, 2.888], [7.824, 7.0, 8.511], [3.696, 0.78, 1.164], [0.401, 7.86, 7.071], [8.109, 2.025, 9.411], [1.683, 9.518, 2.463], [6.09, 3.682, 8.04]], "O": [[6.395, 7.916, 7.102], [9.819, 8.502, 0.69], [2.235, 1.632, 7.997], [2.275, 4.358, 7.248], [6.788, 0.531, 6.716], [6.614, 6.289, 4.959], [9.27, 7.146, 5.64], [4.778, 0.634, 9.746], [1.952, 0.412, 5.527], [7.581, 0.031, 9.405], [6.408, 5.499, 8.114], [7.343, 9.084, 4.753], [0.111, 2.24, 6.24], [1.017, 7.871, 3.278], [2.739, 2.41, 4.392], [1.296, 2.671, 0.123], [9.958, 3.157, 2.321], [5.784, 0.8, 3.457], [6.603, 3.192, 9.876], [8.396, 1.816, 4.392], [9.288, 4.52, 7.063], [1.138, 5.278, 4.845], [3.945, 2.982, 9.042], [2.145, 7.309, 6.214], [9.013, 4.295, 9.451], [2.414, 4.398, 2.131], [8.614, 0.398, 2.433], [4.658, 9.372, 4.896], [4.168, 9.559, 7.482], [7.07, 6.315, 0.254], [8.344, 7.169, 2.873], [10.04, 5.576, 1.782], [5.137, 8.067, 9.723], [9.706, 1.021, 0.139], [4.996, 2.072, 6.904], [1.132, 0.968, 3.383], [7.197, 2.852, 6.697], [0.128, 9.808, 7.873], [1.977, 8.259, 8.967], [9.639, 6.403, 8.433], [1.763, 0.339, 0.515], [8.789, 4.398, 4.617], [3.912, 6.546, 8.302], [4.689, 5.047, 0.409], [2.94, 7.188, 1.186], [7.463, 4.326, 2.065], [3.453, 6.799, 3.9], [5.492, 6.907, 2.639], [6.944, 8.95, 1.314], [1.825, 4.945, 9.861], [4.494, 5.561, 5.977], [4.37, 2.497, 1.77], [3.973, 9.517, 2.639], [4.79, 4.156, 3.822]]}}, "structure_relaxed_by_dft": {"cubic_cell_side_angstrom": 10.113, "positions_angstrom": {"Al": [[5.733, 9.294, 6.304], [7.439, 0.404, 3.819], [6.019, 9.558, 9.989], [0.997, 0.929, 6.94], [4.001, 1.245, 8.214], [9.979, 7.321, 2.104], [8.951, 4.539, 2.867], [2.257, 3.402, 8.738], [5.0, 5.867, 4.162], [3.914, 7.728, 2.478], [4.938, 3.205, 0.301], [3.68, 8.271, 8.662], [9.741, 5.491, 5.652], [7.548, 4.557, 0.323], [3.478, 3.328, 3.024], [7.902, 7.473, 4.619], [9.653, 1.644, 3.127], [6.932, 7.247, 1.756], [0.879, 4.123, 1.148], [5.402, 6.263, 9.396], [1.804, 6.858, 4.498], [0.78, 9.352, 9.521], [8.507, 9.81, 0.802], [3.018, 5.892, 6.912], [8.704, 2.992, 5.798], [3.059, 5.503, 0.875], [5.994, 6.269, 6.621]], "B": [[1.956, 1.257, 4.454], [6.317, 1.804, 6.723], [0.895, 1.383, 0.306], [4.812, 9.964, 3.678], [9.32, 5.082, 8.335]], "Li": [[8.285, 9.912, 7.654], [4.269, 3.456, 5.673], [3.044, 9.061, 5.918], [1.13, 6.608, 9.328], [1.533, 3.569, 5.701], [6.115, 3.09, 2.907], [7.808, 7.024, 8.514], [3.689, 0.774, 1.163], [0.398, 7.865, 7.064], [8.117, 2.023, 9.387], [1.692, 9.516, 2.45], [6.039, 3.66, 8.027]], "O": [[6.406, 7.898, 7.097], [9.81, 8.492, 0.693], [2.227, 1.619, 7.993], [2.277, 4.349, 7.242], [6.78, 0.535, 6.71], [6.614, 6.285, 4.948], [9.269, 7.143, 5.628], [4.775, 0.63, 9.733], [1.951, 0.405, 5.525], [7.577, 0.024, 9.394], [6.399, 5.481, 8.11], [7.32, 9.079, 4.75], [0.108, 2.227, 6.219], [1.016, 7.872, 3.279], [2.749, 2.402, 4.389], [1.287, 2.676, 0.11], [9.942, 3.153, 2.31], [5.773, 0.812, 3.463], [6.598, 3.178, 9.864], [8.374, 1.826, 4.386], [9.285, 4.513, 7.055], [1.15, 5.272, 4.838], [3.942, 2.975, 9.034], [2.146, 7.3, 6.212], [9.008, 4.293, 9.45], [2.411, 4.391, 2.124], [8.603, 0.402, 2.433], [4.653, 9.362, 4.896], [4.18, 9.545, 7.475], [7.063, 6.309, 0.258], [8.336, 7.171, 2.871], [10.031, 5.572, 1.787], [5.135, 8.055, 9.716], [9.702, 1.006, 0.134], [4.983, 2.078, 6.899], [1.126, 0.973, 3.384], [7.184, 2.861, 6.683], [0.119, 9.795, 7.868], [1.977, 8.266, 8.955], [9.627, 6.407, 8.421], [1.77, 0.341, 0.524], [8.792, 4.4, 4.61], [3.902, 6.535, 8.305], [4.685, 5.034, 0.409], [2.936, 7.18, 1.181], [7.45, 4.315, 2.061], [3.452, 6.798, 3.898], [5.486, 6.904, 2.636], [6.933, 8.947, 1.317], [1.822, 4.943, 9.847], [4.493, 5.565, 5.97], [4.36, 2.489, 1.769], [3.958, 9.512, 2.639], [4.791, 4.156, 3.819]]}}, "run_times": ["melt and quench on the learned potential PET-MAD-S 1.6 (with VASP's single points, to correct its pressure), 6 runs (98 to 103 atoms): 6,180 to 6,694 s each on 4 vCPUs (AMD EPYC).", "r²SCAN+rVV10 relaxation in VASP, 6 runs (98 to 103 atoms): 197 to 529 s each on 16 vCPUs (AMD EPYC, Intel Xeon).", "r²SCAN response to a field in VASP, 4 runs (98 to 103 atoms): 410 to 1,061 s each on 16 vCPUs (AMD EPYC, Intel Xeon).", "r²SCAN+rVV10 force constants in VASP, 4 runs (98 to 103 atoms): 444 to 762 s each on 16 vCPUs (AMD EPYC, Intel Xeon).", "r²SCAN+rVV10 elastic constants in VASP, 5 runs (98 to 103 atoms): 567 to 682 s each on 16 vCPUs (AMD EPYC).", "HSE06 levels in VASP, 4 runs (98 to 103 atoms): 50 to 125 s each on 16 vCPUs (AMD EPYC, Intel Xeon).", "r²SCAN optical spectrum in VASP, 4 runs (98 to 103 atoms): 362 to 496 s each on 16 vCPUs (AMD EPYC, Intel Xeon).", "r²SCAN+rVV10 elastic constants in VASP, with no result: 1,000 s on 16 vCPUs (AMD EPYC)."]}